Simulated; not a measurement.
{"formula": "MnCo5", "space_group": "P4/mmm", "property": "magnetocrystalline anisotropy and orbital moments", "method": {"name": "r²SCAN with spin–orbit coupling, in the projected form, by second variation, summed by tetrahedra", "program": "dft", "known_error": "On 20 ferromagnetic metals in our tests, given their measured structures and orders, it had the measured easy direction for 16 and the anisotropy constant within a factor of two for 10, but another order can reverse its sign. r²SCAN has no unique form for spins that can tilt. On 60 random magnets with small cells, in the DFT code but with smearing, older PAW data and coarser k-meshes, the spin–orbit part in its multicollinear form, which we trust less, differed from the projected form's by a median of 21%, and had the other sign for 6. In the projected form, second variation came within 10% of self-consistent runs for 56 of the 58 of those that had both."}, "notes": ["These values belong to the calculated collinear order, which may well not be the real one, and another order would have others.", "The anisotropy is for 0 K, and includes the dipolar energy. We haven't tested the orbital moments against measurements.", "An element's sites are numbered as they come in the structure.", "The remaining notes are on the crystal's structure and ground state.", "r²SCAN puts the magnetic metals Cr, Fe and Co too low in energy beside many of their compounds, so one that has been made can seem unstable, most of all where that element is among its competing phases.", "r²SCAN can give a metal moments that are too large, or that the real one lacks, and can choose the wrong order."], "caution": "The crystal's structure or ground state is in some doubt; see the notes after the results.", "values": {"anisotropy_constant_MJ_per_m3": -1.04, "anisotropy_energy_meV_per_magnetic_atom": -0.074, "easy_plane_at_right_angles_to": "c", "direction_is_clear_of_the_k_point_error": true, "field_that_turns_it_out_of_the_plane_T": 1.2, "spin_magnetisation_T": 2.2, "orbital_moments_μB": {"spins along c": {"Mn": 0.013, "Co1": 0.07, "Co2": 0.075, "Co3": 0.069}, "spins along a": {"Mn": 0.017, "Co1": 0.075, "Co2": 0.077, "Co3": 0.069}}}, "structure": {"cell": {"a": 2.824, "c": 8.549}, "sites": [["Mn", "1a", 0, 0, 0], ["Co", "1d", 0.5, 0.5, 0.5], ["Co", "2g", 0, 0, 0.3367], ["Co", "2h", 0.5, 0.5, 0.1776]], "relaxed_in": "r²SCAN", "starting_structure": "a calculated one from the Alexandria database"}, "ground_state": {"method": "r²SCAN", "program": "dft", "energy_above_hull_meV_per_atom": 6, "magnetic_order": "ferromagnetic"}, "notes_on_the_results": {"notes": ["Spin–orbit coupling is added to the collinear state by second variation. In r²SCAN the spin moments within atomic spheres are Mn 3.39, Co1 2.06, Co2 2.09, Co3 1.93 μB. The magnetic atoms are taken to be those of Mn, Co1, Co2 and Co3.", "The spins lie in the plane at right angles to c. Along c they cost 0.074 meV per magnetic atom more, so K = −1.04 MJ/m³, to within about 0.04 from the k-points and how they are summed.", "In meV per magnetic atom, the energy along a less that along c is made of −0.066 from spin–orbit coupling in second variation with smearing, −0.006 from removing the smearing and −0.002 from the dipolar fields between the atoms (without a sample's shape). Half the change in each element's spin–orbit energy is Mn −0.014, Co −0.051. That splits what two elements cause together equally between them, and would add up to the first part if second order were exact.", "Orbital moments are means over a site's atoms, projected on orthogonalised (Löwdin) atomic orbitals, in second variation, and positive where parallel to the atom's spin.", "As a magnet it has no easy axis, and so no magnetic hardness.", "The dipolar part is summed over the spin density of the run without spin–orbit coupling. It leaves out each atom's field on itself, taking an atom to be all the points that lie nearest to it.", "In its projected form, r²SCAN sees the spin density only along the direction that is being tested, so a tilt of the spins away from that direction has no exchange field.", "The finest k-mesh has 6,760 points. The directions' energies are summed on it by tetrahedra, which have no smearing but converge more slowly with the k-mesh. The density, the spin and orbital moments and the elements' shares have a Gaussian smearing of 0.1 eV. The PAW data and the cutoff, of 561 eV, are the defaults of the DFT code.", "The remaining notes are on the crystal's structure and ground state.", "The crystal's relaxation moved far from the starting structure."]}, "run_times": {"this_property": ["r²SCAN single point (6 atoms, 845 k-points, spin-polarised): 12 s on 4 vCPUs (Intel Xeon).", "NumPy and SciPy, dipolar sum over the spin density: 2 s on 4 vCPUs (Intel Xeon).", "r²SCAN single point with force-theorem magnetic anisotropy, continued from the converged state (6 atoms, 845 k-points, 6,760-point k-mesh for the non-self-consistent bands, spin-polarised): 2.3 min on 4 vCPUs (Intel Xeon).", "Together these used 10 vCPU-minutes."]}}